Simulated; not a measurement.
{"formula": "HfTiO4", "space_group": "P2_12_12", "property": "shifts of the vibrations at Γ with pressure", "method": {"name": "harmonic modes at Γ, from force constants by perturbation theory in r²SCAN, in cells with 2% less and more volume, with the shape and atoms relaxed", "program": "The DFT code, with our own scripts for the modes and their slopes", "known_error": "In our tests on 14 insulators without moments, half of 62 measured slopes, all under 10 cm⁻¹ per GPa, were met within 0.4, and nine in ten within 1.1."}, "notes": ["A Grüneisen parameter is −d ln ν/d ln V, and a slope is that times the frequency over the bulk modulus, both at zero pressure and 0 K.", "In our tests, two codes' Grüneisen parameters differed by up to 0.15 for lines above 170 cm⁻¹, and mostly by up to 0.4 for those from 90 to 150, and none under 90 was compared. For a line near 90 cm⁻¹ that pressure softens fast, they were −5.9 and −4.4.", "Polar modes are taken at their transverse frequencies.", "The values leave out spin–orbit coupling.", "The remaining notes are on the crystal's structure and ground state.", "In a wide-gap oxide of Ti, V, Nb, Ta, Mo or W, the gap in r²SCAN is typically 0 to 15% below the measured edge of absorption, by our tests."], "values": {"highest_mode_slope_cm-1_per_GPa": 4.4, "highest_mode_gruneisen_parameter": 1.19, "least_gruneisen_parameter_of_modes_from_50_cm-1": -2.47, "modes": [{"frequency_cm-1": 102, "symmetry": "B3", "allowed_in": "Raman and infrared", "gruneisen_parameter": 12.0, "slope_cm-1_per_GPa": 5.6, "kinetic_energy_and_motion": "Ti 75%, Hf 23%"}, {"frequency_cm-1": 112, "symmetry": "A", "allowed_in": "Raman", "gruneisen_parameter": 0.5, "slope_cm-1_per_GPa": 0.2, "kinetic_energy_and_motion": "Hf 88%"}, {"frequency_cm-1": 139, "symmetry": "B2", "allowed_in": "Raman and infrared", "gruneisen_parameter": 5.4, "slope_cm-1_per_GPa": 3.4, "kinetic_energy_and_motion": "Ti 51%, Hf 45%"}, {"frequency_cm-1": 165, "symmetry": "B2", "allowed_in": "Raman and infrared", "gruneisen_parameter": 5.3, "slope_cm-1_per_GPa": 4.0, "kinetic_energy_and_motion": "Hf 41%, Ti 32%, O 27%; stretches Ti–O"}, {"frequency_cm-1": 166, "symmetry": "B3", "allowed_in": "Raman and infrared", "gruneisen_parameter": 0.2, "slope_cm-1_per_GPa": 0.1, "kinetic_energy_and_motion": "Hf 65%, O 31%"}, {"frequency_cm-1": 183, "symmetry": "B2", "allowed_in": "Raman and infrared", "gruneisen_parameter": -2.47, "slope_cm-1_per_GPa": -2.1, "kinetic_energy_and_motion": "O 68%, Hf 25%"}, {"frequency_cm-1": 191, "symmetry": "B3", "allowed_in": "Raman and infrared", "gruneisen_parameter": 0.8, "slope_cm-1_per_GPa": 0.7, "kinetic_energy_and_motion": "O 72%, Hf 18%"}, {"frequency_cm-1": 220, "symmetry": "B3", "allowed_in": "Raman and infrared", "gruneisen_parameter": 0.62, "slope_cm-1_per_GPa": 0.6, "kinetic_energy_and_motion": "O 78%, Hf 16%"}, {"frequency_cm-1": 245, "symmetry": "B1", "allowed_in": "Raman and infrared", "gruneisen_parameter": 1.46, "slope_cm-1_per_GPa": 1.6, "kinetic_energy_and_motion": "O 62%, Hf 32%"}, {"frequency_cm-1": 266, "symmetry": "B2", "allowed_in": "Raman and infrared", "gruneisen_parameter": 1.9, "slope_cm-1_per_GPa": 2.3, "kinetic_energy_and_motion": "O 77%"}, {"frequency_cm-1": 272, "symmetry": "A", "allowed_in": "Raman", "gruneisen_parameter": 0.09, "slope_cm-1_per_GPa": 0.1, "kinetic_energy_and_motion": "Ti 49%, O 42%"}, {"frequency_cm-1": 303, "symmetry": "A", "allowed_in": "Raman", "gruneisen_parameter": 0.05, "slope_cm-1_per_GPa": 0.1, "kinetic_energy_and_motion": "O 68%, Ti 32%"}, {"frequency_cm-1": 324, "symmetry": "B2", "allowed_in": "Raman and infrared", "gruneisen_parameter": 0.85, "slope_cm-1_per_GPa": 1.3, "kinetic_energy_and_motion": "O 89%"}, {"frequency_cm-1": 326, "symmetry": "B3", "allowed_in": "Raman and infrared", "gruneisen_parameter": 2.77, "slope_cm-1_per_GPa": 4.1, "kinetic_energy_and_motion": "O 66%, Ti 30%; stretches Ti–O"}, {"frequency_cm-1": 340, "symmetry": "B1", "allowed_in": "Raman and infrared", "gruneisen_parameter": 1.38, "slope_cm-1_per_GPa": 2.1, "kinetic_energy_and_motion": "Ti 60%, O 37%"}, {"frequency_cm-1": 358, "symmetry": "A", "allowed_in": "Raman", "gruneisen_parameter": -0.02, "slope_cm-1_per_GPa": 0.0, "kinetic_energy_and_motion": "O 91%"}, {"frequency_cm-1": 374, "symmetry": "B2", "allowed_in": "Raman and infrared", "gruneisen_parameter": 1.68, "slope_cm-1_per_GPa": 2.9, "kinetic_energy_and_motion": "O 48%, Ti 48%; stretches Ti–O"}, {"frequency_cm-1": 409, "symmetry": "A", "allowed_in": "Raman", "gruneisen_parameter": 1.92, "slope_cm-1_per_GPa": 3.6, "kinetic_energy_and_motion": "O 99%; stretches Ti–O and Hf–O"}, {"frequency_cm-1": 410, "symmetry": "B1", "allowed_in": "Raman and infrared", "gruneisen_parameter": 0.29, "slope_cm-1_per_GPa": 0.6, "kinetic_energy_and_motion": "O 95%"}, {"frequency_cm-1": 420, "symmetry": "B3", "allowed_in": "Raman and infrared", "gruneisen_parameter": 1.3, "slope_cm-1_per_GPa": 2.5, "kinetic_energy_and_motion": "O 91%; stretches Hf–O"}, {"frequency_cm-1": 427, "symmetry": "B1", "allowed_in": "Raman and infrared", "gruneisen_parameter": 1.25, "slope_cm-1_per_GPa": 2.4, "kinetic_energy_and_motion": "O 96%; stretches Ti–O"}, {"frequency_cm-1": 444, "symmetry": "B3", "allowed_in": "Raman and infrared", "gruneisen_parameter": 1.9, "slope_cm-1_per_GPa": 3.9, "kinetic_energy_and_motion": "O 50%, Ti 40%; stretches Hf–O and Ti–O"}, {"frequency_cm-1": 454, "symmetry": "B2", "allowed_in": "Raman and infrared", "gruneisen_parameter": 1.6, "slope_cm-1_per_GPa": 3.3, "kinetic_energy_and_motion": "O 86%; stretches Hf–O"}, {"frequency_cm-1": 480, "symmetry": "B3", "allowed_in": "Raman and infrared", "gruneisen_parameter": 1.94, "slope_cm-1_per_GPa": 4.3, "kinetic_energy_and_motion": "O 98%; stretches Hf–O and Ti–O"}, {"frequency_cm-1": 493, "symmetry": "A", "allowed_in": "Raman", "gruneisen_parameter": 2.43, "slope_cm-1_per_GPa": 5.5, "kinetic_energy_and_motion": "O 98%; stretches Ti–O"}, {"frequency_cm-1": 498, "symmetry": "B1", "allowed_in": "Raman and infrared", "gruneisen_parameter": 1.17, "slope_cm-1_per_GPa": 2.7, "kinetic_energy_and_motion": "O 90%"}, {"frequency_cm-1": 513, "symmetry": "B2", "allowed_in": "Raman and infrared", "gruneisen_parameter": 2.15, "slope_cm-1_per_GPa": 5.0, "kinetic_energy_and_motion": "O 81%, Ti 17%; stretches Ti–O and Hf–O"}, {"frequency_cm-1": 589, "symmetry": "A", "allowed_in": "Raman", "gruneisen_parameter": 1.6, "slope_cm-1_per_GPa": 4.3, "kinetic_energy_and_motion": "O 98%; stretches Hf–O"}, {"frequency_cm-1": 604, "symmetry": "B2", "allowed_in": "Raman and infrared", "gruneisen_parameter": 1.89, "slope_cm-1_per_GPa": 5.2, "kinetic_energy_and_motion": "O 98%; stretches Hf–O"}, {"frequency_cm-1": 630, "symmetry": "B3", "allowed_in": "Raman and infrared", "gruneisen_parameter": 1.82, "slope_cm-1_per_GPa": 5.2, "kinetic_energy_and_motion": "O 90%; stretches Hf–O"}, {"frequency_cm-1": 656, "symmetry": "A", "allowed_in": "Raman", "gruneisen_parameter": 1.52, "slope_cm-1_per_GPa": 4.5, "kinetic_energy_and_motion": "O 100%; stretches Hf–O and Ti–O"}, {"frequency_cm-1": 693, "symmetry": "B1", "allowed_in": "Raman and infrared", "gruneisen_parameter": 1.23, "slope_cm-1_per_GPa": 3.9, "kinetic_energy_and_motion": "O 100%; stretches Hf–O and Ti–O"}, {"frequency_cm-1": 800, "symmetry": "B1", "allowed_in": "Raman and infrared", "gruneisen_parameter": 1.19, "slope_cm-1_per_GPa": 4.4, "kinetic_energy_and_motion": "O 98%; stretches Hf–O and Ti–O"}], "bulk_modulus_GPa": 219, "percent_change_of_axes_for_1_percent_of_volume": {"a": 0.27, "b": 0.33, "c": 0.4}}, "measured": ["Measured on HfTiO4 (columbite-type (alpha-PbO2), disordered cations, Pbcn): bulk modulus 147 GPa (ceramic, 300 K, high-pressure x-ray diffraction)."], "structure": {"cell": {"a": 4.707, "b": 5.083, "c": 5.635}, "sites": [["Hf", "2a", 0, 0, 0.0805], ["Ti", "2b", 0, 0.5, 0.4276], ["O", "4c", 0.2192, 0.3393, 0.147], ["O", "4c", 0.2358, 0.8246, 0.3748]], "relaxed_in": "r²SCAN", "starting_structure": "a calculated one from the Materials Project"}, "ground_state": {"method": "r²SCAN", "program": "dft", "energy_above_hull_meV_per_atom": 44, "magnetic_order": "none"}, "notes_on_the_results": {"notes": ["A separate calculation of its harmonic spectrum, by frozen waves, found no imaginary mode at its own wavevectors.", "The remaining notes are on the crystal's structure and ground state.", "Another structure of this formula, one from the Materials Project in space group P1, lies 15 meV per atom below the crystal."]}, "run_times": {"this_property": ["r²SCAN relaxation in a fixed cell, 6 runs (12 atoms, 300 k-points): from 12 s (2 steps) to 30 s (6 steps) on 16 vCPUs (AMD EPYC), summing to 2.1 min.", "r²SCAN DFPT Γ-point phonons with their ground state, 3 runs (12 atoms, 72 k-points): 13 to 34 s each on 16 vCPUs, summing to 64 s.", "Together these used 51 vCPU-minutes."]}}